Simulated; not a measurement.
{"formula": "Y2MnO2Se2", "space_group": "P-4m2", "property": "band gap and magnetic moments under pressure", "method": {"name": "r²SCAN, from cells of slightly less and more volume with the shape and atoms relaxed, at 0 K", "program": "dft", "known_error": "In our tests of r²SCAN on nine mostly stiff crystals without moments, the gap's dE/d ln V was on average 1.0 eV from the measured one and its dE/dP 7 meV per GPa, though a soft crystal's error per GPa can be many times that, and those tests say nothing of a magnet's slopes."}, "notes": ["The remaining notes are on the crystal's structure and ground state.", "r²SCAN can choose the wrong magnetic order, or give one to a crystal that really has none."], "caution": "Some of these results are doubtful; see the notes after them.", "values": {"gap_slope_with_pressure_meV_per_GPa": -3.2, "gap_slope_with_log_volume_eV": 0.24, "least_direct_gap_slope_with_log_volume_eV": 0.64, "log_moment_slope_with_log_volume": 0.26, "hydrostatic_bulk_modulus_GPa": 76.0}, "structure": {"cell": {"a": 3.857, "c": 8.95}, "sites": [["Y", "2g", 0, 0.5, 0.3753], ["Mn", "1a", 0, 0, 0], ["O", "1c", 0.5, 0.5, 0.5], ["O", "1d", 0, 0, 0.5], ["Se", "2g", 0, 0.5, 0.8184]], "relaxed_in": "r²SCAN", "starting_structure": "a guess, made by putting other elements into another crystal's structure, and relaxing or resizing it with learned potentials"}, "ground_state": {"method": "r²SCAN", "program": "dft", "energy_above_hull_meV_per_atom": 17, "band_gap_eV": 2.33, "magnetic_order": "antiferromagnetic"}, "notes_on_the_results": {"notes": ["With 2% less and more volume (steps of 0.02 in ln V), and the shape and atoms relaxed, in the same magnetic order, the pressure changes by +1.58 and −1.46 GPa, which is a bulk modulus of 76.0 GPa. Each 1% of volume changes a by 0.26% and c by 0.47%.", "The r²SCAN gap changes by −6 meV when squeezed and by +4 meV when stretched, so dE/d ln V is 0.24 eV and dE/dP is −3.2 meV per GPa.", "The least direct gap changes by −13 meV when squeezed and by +12 meV when stretched, so its dE/d ln V is 0.64 eV and its dE/dP is −8.4 meV per GPa.", "The integral of the spin density's size, which is 0.68 μB per atom, changes by −0.53% when squeezed and by +0.50% when stretched, so d ln m/d ln V is 0.26.", "A slope of under 1 eV in the volume is within the method's error, so even its sign is unsure.", "The remaining notes are on the crystal's structure and ground state.", "Learned potentials relaxed some other structures of this formula and put them higher, and DFT didn't calculate them, so one may still be lower.", "Without a U, the gap in r²SCAN of a compound with moments on an open d shell can be several times too narrow."]}, "run_times": {"this_property": ["r²SCAN relaxation in a fixed cell, 5 runs (14 atoms, 147 k-points, spin-polarised): from 15 s (2 steps) to 26 s (4 steps) on 16 vCPUs (AMD EPYC), summing to 1.9 min.", "r²SCAN single point with band energies, 3 runs (14 atoms, 147 k-points, spin-polarised): from 13 s to 15 s (both of those: bands at 22 k-points) on 16 vCPUs (AMD EPYC), summing to 43 s.", "Together these used 42 vCPU-minutes."]}}